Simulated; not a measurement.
{"formula": "Ti3PtN", "space_group": "Pm-3m", "property": "relaxed structure and formation energy", "method": {"name": "r²SCAN", "program": "dft", "known_error": "On compounds other than oxides and halides in our tests, it missed measured formation enthalpies by 0.06 eV per atom and volumes by 1.6% on average. Its competing phases and elements may have used one too. Put on one zero, their energies agreed within 0.13 meV per atom in nine of ten, but about one magnetic run in fifty ended in another state."}, "notes": ["A learned potential took the relaxation's first steps, and DFT finished it. No distortion of lower symmetry was looked for, except any that an order of spins or orbitals brings, so the crystal may be unstable against one.", "The values with spin–orbit coupling rest on a further run, with no atom moved. All the others leave it out.", "The hull is built from a list of measured and predicted phases of these elements, in the same method. Most of those were relaxed by a learned potential and then loosely by DFT, which in a few left the potential's cell as it was.", "In our tests the cohesive energies of 22 transition metals missed by 0.4 eV per atom on average, and a compound carries its elements' errors in proportion.", "The states at the Fermi level are averaged over about 0.1 eV.", "The formation energy is relative to ω-Ti (lower in r²SCAN than its usual form), fcc Pt and N₂ molecules."], "values": {"formation_energy_eV_per_atom": -1.34, "energy_above_hull_meV_per_atom": 18, "cohesive_energy_eV_per_atom": 6.24, "band_gap_eV": 0.0, "states_at_fermi_level_per_eV_per_atom": 0.45, "unenhanced_sommerfeld_coefficient_mJ_per_K2_per_mol_of_atoms": 1.07, "density_g_per_cm3": 8.62, "volume_Å3_per_atom": 13.58, "magnetic_order": "none", "formation_energy_with_spin_orbit_eV_per_atom": -1.34, "band_gap_with_spin_orbit_eV": 0.0, "states_at_fermi_level_with_spin_orbit_per_eV_per_atom": 0.5, "dimensions_of_bonding": 3, "is_polar": false, "nearest_neighbours_Å": {"Ti–N": 2.04, "Ti–Pt": 2.88}, "neighbours": {"Ti": "2 N at 2.04 Å (180° apart), 8 Ti at 2.88 Å and 4 Pt at 2.88 Å", "Pt": "12 Ti at 2.88 Å [cuboctahedron]", "N": "6 Ti at 2.04 Å [NTi₆ octahedron]"}, "lowest_mixture_of_other_formulas": [{"formula": "Ti4Pt2N", "space_group": "Fd-3m", "share_of_atoms": 0.7, "formation_energy_eV_per_atom": -1.249, "structure_is_by_analogy": true}, {"formula": "Ti2N", "space_group": "P4_2/mnm", "share_of_atoms": 0.3, "formation_energy_eV_per_atom": -1.458, "structure_is_from": "the Materials Project"}], "energy_above_that_mixture_meV_per_atom": -28}, "structure": {"cell": {"a": 4.08}, "sites": [["Ti", "3c", 0, 0.5, 0.5], ["Pt", "1a", 0, 0, 0], ["N", "1b", 0.5, 0.5, 0.5]], "relaxed_in": "r²SCAN", "before_relaxation": {"source": "a calculated one from the Alexandria database", "space_group": "Pm-3m", "cell": {"a": 4.102}, "sites": [["Ti", "3c", 0, 0.5, 0.5], ["Pt", "1a", 0, 0, 0], ["N", "1b", 0.5, 0.5, 0.5]]}}, "notes_on_the_results": {"notes": ["The crystal lies 18 meV per atom above another structure of this formula, one from Alexandria in space group R-3c. That structure has a formation energy of −1.358 eV per atom and 13.6 Å³ per atom, and is listed with 10 atoms in its primitive cell. On its own mesh of k-points, that structure's gap is zero in r²SCAN.", "No lower state came from starting with parallel spins."]}, "run_times": {"relaxation_and_ground_state": ["The learned potential PET-MAD, first guess at the structure, which DFT may not use (5 atoms): 14 s on 4 vCPUs (Intel Xeon).", "r²SCAN single point, 5 runs (5 atoms): from 5 s (500 k-points, light settings) to 12 s (500 k-points, spin-polarised, light settings) on 4 vCPUs (AMD EPYC), summing to 44 s.", "r²SCAN relaxation (5 atoms, 9×9×9 k-mesh, 4 steps): 17 s on 4 vCPUs (AMD EPYC).", "r²SCAN single point with band energies (5 atoms, 686 k-points, bands at 140 k-points): 10 s on 4 vCPUs (AMD EPYC).", "r²SCAN single point with density of states (5 atoms, 256 k-points, 2,048-point k-mesh for the density of states): 7 s on 4 vCPUs (AMD EPYC).", "r²SCAN+SOC single point with density of states (5 atoms, 256 k-points, 2,048-point k-mesh for the density of states): 13 s on 4 vCPUs (AMD EPYC).", "Together these used 7.0 vCPU-minutes."]}}